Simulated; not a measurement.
{"formula": "Ta2NbBe9", "space_group": "R-3m", "property": "electric field gradients and quadrupole couplings", "method": {"name": "r²SCAN", "program": "dft", "known_error": "In our tests on 74 crystals, 83 quadrupole couplings of various elements lay typically 10% from the measured ones, and within 25% four times in five, though small ones can be far off."}, "notes": ["The gradients are for atoms at rest. Vzz is the tensor's principal value of largest size. A coupling is the size of eQVzz/h, for the isotope's tabulated quadrupole moment Q (Stone, IAEA, INDC(NDS)-0833, 2021). A site's number counts its element's sites in the structure's order.", "Spin–orbit coupling is left out, which can move the gradients at and beside Ta. In our tests it moved some heavy elements' by next to nothing, and Bi's in Bi₂Se₃ by over half."], "values": {"sites": {"Ta": {"Vzz_1e21_V_per_m2": 9.46, "asymmetry": 0.0, "isotope": "181Ta", "quadrupole_coupling_size_MHz": 725, "highest_NQR_line_MHz": 155}, "Nb": {"Vzz_1e21_V_per_m2": -4.71, "asymmetry": 0.0, "Vzz_axis": "along c (towards a neighbouring Ta)", "isotope": "93Nb", "quadrupole_coupling_size_MHz": 36.4, "highest_NQR_line_MHz": 6.07}, "Be1": {"Vzz_1e21_V_per_m2": 0.29, "asymmetry": 0.0, "isotope": "9Be", "quadrupole_coupling_size_MHz": 0.368, "highest_NQR_line_MHz": 0.184}, "Be2": {"Vzz_1e21_V_per_m2": -0.11, "asymmetry": 0.0, "isotope": "9Be", "quadrupole_coupling_size_MHz": 0.143, "highest_NQR_line_MHz": 0.071}, "Be3": {"Vzz_1e21_V_per_m2": 0.18, "asymmetry": 0.6, "isotope": "9Be", "quadrupole_coupling_size_MHz": 0.234, "highest_NQR_line_MHz": 0.124}}}, "structure": {"cell": {"a": 4.553, "c": 20.917}, "sites": [["Ta", "6c", 0, 0, 0.1399], ["Nb", "3a", 0, 0, 0], ["Be", "3b", 0, 0, 0.5], ["Be", "6c", 0, 0, 0.3345], ["Be", "18h", 0.1635, 0.8365, 0.2516]], "relaxed_in": "r²SCAN", "starting_structure": "a calculated one from the Open Quantum Materials Database"}, "ground_state": {"method": "r²SCAN", "program": "dft", "energy_above_hull_meV_per_atom": 0, "magnetic_order": "none"}, "notes_on_the_results": {"notes": ["By Löwdin's projections, Nb's d orbitals hold 4.10 electrons, and dxy + dx²−y² − (dxz + dyz)/2 − dz² is −0.24, with z along the axis of Vzz. These counts move charge from anions to cations, so they compare only between sites with like neighbours, and to about 0.03 electron. A positive imbalance makes Vzz more positive, but uneven p orbitals, which aren't counted, often outweigh it.", "At Ta, Be1, Be2 and Be3, a coarser mesh of k-points may change the gradient by up to a quarter, or by 0.04 × 10²¹ V/m² where it is small."]}, "run_times": {"this_property": ["r²SCAN single point with electric field gradients (12 atoms, 1,568 k-points): 6 s on 16 vCPUs (Intel Xeon).", "r²SCAN single point with electric field gradients (12 atoms, 864 k-points): 7 s on 4 vCPUs (AMD EPYC).", "r²SCAN single point (12 atoms, 864 k-points): 9 s on 4 vCPUs (AMD EPYC).", "Together these used 2.7 vCPU-minutes."]}}